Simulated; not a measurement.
{"formula": "CdInSbTe", "space_group": "R3m", "property": "point defect", "of": {"defect": "Cd vacancy"}, "method": {"name": "r²SCAN+rVV10 supercell at one k-point, searched from several starting structures in PBEsol, corrected for its size, and set against HSE06's band edges", "program": "VASP 6.6.1, with our DFT code for the band edges and the permittivity, and pydefect 0.10.1 for the correction", "known_error": "This sort of defect wasn't checked systematically, but donors' levels deeper than 0.1 eV were 0.4 eV from measured ones on average, and anion vacancies' 0.6 eV, and localised holes were up to 0.8 eV too deep; formation energies were 0.5 eV off for Schottky and Frenkel pairs, nearly all in halides, and a like calculation of neutral oxygen vacancies was 0.8 eV off."}, "notes": ["At a charge of 0 or above, the vacancy's holes can bond the anions around it in many ways. So further starting structures brought those anions together, or moved one towards the empty site. The most promising new structures, if any, were also relaxed in r²SCAN+rVV10, and count where it finds them clearly lower. A still lower one isn't ruled out.", "The remaining notes are on the crystal's structure and ground state.", "The ground state's two gaps alone don't show whether spin–orbit coupling has inverted the bands.", "Without spin–orbit coupling, a narrow gap in r²SCAN+rVV10 of a compound of Sb, Te, Hg or Tl can be too wide as well as too narrow.", "With spin–orbit coupling a gap in r²SCAN+rVV10 is usually too narrow, unless the bands are inverted, so it needn't be nearer the real one than the gap without."], "caution": "Some of these results are doubtful; see the notes after them.", "values": {"host_band_gap_eV": 0.81, "stable_charges": [0, -1, -2], "further_charges_may_be_stable": true, "transition_levels": [{"charges": "0/-1", "above_valence_band_eV": null, "below_conduction_band_eV": null}, {"charges": "-1/-2", "above_valence_band_eV": 0.42, "below_conduction_band_eV": 0.4}], "formation_energy_with_fermi_level_at_valence_band_top_eV": {"0": null, "-1": 1.71, "-2": 2.12}, "formation_energy_with_fermi_level_in_mid_gap_eV": 1.3, "growth_for_these_energies": {"favours_the_defect": "most", "chemical_potentials_from_elements_at_0_K_eV": {"Cd": -0.54}, "in_equilibrium_with": ["the phases into which the crystal would decompose, in its place", "elemental Sb", "solid CdTe from the Materials Project", "solid InSb from the Materials Project", "solid CdIn₂Te₄ from the Materials Project"]}, "opposite_growth": {"chemical_potentials_from_elements_at_0_K_eV": {"Cd": 0.0}, "in_equilibrium_with": ["the phases into which the crystal would decompose, in its place", "elemental Cd"], "adds_to_formation_energy_eV": 0.54}, "unpaired_electrons": {"-1": 1, "-2": 0}}, "structure": {"cell": {"a": 4.605, "c": 22.666}, "sites": [["Cd", "3a", 0, 0, 0], ["In", "3a", 0, 0, 0.4961], ["Sb", "3a", 0, 0, 0.123], ["Te", "3a", 0, 0, 0.6217]], "relaxed_in": "r²SCAN+rVV10", "starting_structure": "a calculated one, made by putting other elements into a structure from the Materials Project or the Crystallography Open Database and relaxing it with the learned potential PET-OMat"}, "ground_state": {"method": "r²SCAN+rVV10", "program": "our DFT code", "energy_above_hull_meV_per_atom": 17, "magnetic_order": "none"}, "notes_on_the_results": {"notes": ["Charges from +2 to −2 were calculated, in a supercell of 48 atoms whose images lie 12.2 Å apart. There, at one mean-value k-point, away from Γ, VASP relaxed 14 defect structures with PBEsol, and then, with r²SCAN+rVV10, the best at each charge that the defect held. A relaxation stops, often at its first step in the second functional, once it is predicted to gain under 4 meV more in the first or 8 meV in the second, and that gain is counted. One that runs out of steps may have up to 50 meV left. The size correction (after Kumagai and Oba) uses a static permittivity of 13.3 to 13.8 by axis. Across a direct gap of only 0.54 eV that permittivity may be too large, and so the correction too small.", "Aligned by the mean electrostatic potential, HSE06's valence-band top lies 0.15 eV below r²SCAN+rVV10's, and its conduction-band bottom 0.15 eV above r²SCAN+rVV10's, whose gap is 0.51 eV with the supercell's settings. These values leave out spin–orbit coupling, which narrows the ground state's gap by 0.23 eV. Unless it is said below, a deep level stays put while those edges move, so its depth changes by that edge's shift.", "The level (0/−1) isn't given: a further hole may well be held like the one before it, but this method can't show how deeply. At the level (−1/−2) the hole is localised on a single Sb (one with 3 In neighbours), though it is at the point of spreading. Its energy is taken from the orbital that it empties, in the distorted cell with that orbital filled, since r²SCAN would spread it out, and moves with the valence-band top from r²SCAN to HSE06. In our tests holes that spread this far over their neighbours came out 0.2 to 0.3 eV too deep in a cell of the usual size. It isn't known whether the defect can turn positive.", "At a charge of −2, its nearest Sb (at first 2.79 Å away) moves about 0.4 Å inwards, and its 3 nearest Te (at first 2.85 Å away) move about 0.3 Å inwards. At a charge of −1 the defect has the localised hole. 44% of its orbital is on one Sb, with 19% in all on three Te, up to 4.5 Å away. The Sb's 3 bonds to In, of 2.81 Å, lengthen by 0.02 Å. The Sb moves 0.46 Å relative to those neighbours.", "These energies put the crystal 17 meV per atom above its competing phases of other formulas, which is within the functional's error, so it is taken as level with them, which narrows the chemical potentials' range or fixes them.", "The following capture's numbers are only for information, and aren't settled, since the carrier is loosely trapped, and in GaN such a one's emission came out 0.8 eV too low. At a charge of −1 the defect can capture an electron from the conduction-band bottom, which frees 0.40 eV. The atoms then move, by 6.8 amu^½ Å in mass-weighted distance, and give 0.39 eV to phonons, so the emission peaks at 0.01 eV. Of that relaxation, 0.05 eV is the correction for the cell's size, mostly for the ions' polarisation beyond it. The motion and its forces are only those within the cell. By the forces that set off that motion, the phonons' mean energy is 10 meV, and so the Huang–Rhys factor is 39. That makes the band 0.15 eV wide at half its height in the cold, and 0.33 eV at 300 K. The two states' parabolas cross 0.00 eV up, which is the classical barrier to capture without light. Any error in HSE06's gap passes into these energies.", "These numbers aren't settled, and are only for information. With the Fermi level at the valence-band top, the formation energy came out at 1.68 eV or less at a charge of 0. A bound isn't a run's energy, but that of the next charge with a weakly bound carrier added.", "With the Fermi level at the valence-band top, the formation energy is 2.86 eV at a charge of +2. By these runs that charge is never stable, and in a larger cell the defect may not keep it."]}, "run_times": {"this_property": ["Our DFT code, r²SCAN single point, 2 runs (4 atoms): 4 s (64 k-points) and 8 s (256 k-points) on 4 vCPUs (Intel Xeon 6975P-C).", "Our DFT code, r²SCAN single point with band energies, 3 runs (4 atoms, 196 k-points): from 5 s (bands at 3 k-points) to 24 s (bands at 98 k-points) on 4 vCPUs, summing to 34 s.", "Our DFT code, HSE06 single point (4 atoms, 108 k-points): 27 s on 16 vCPUs (AMD EPYC).", "Our DFT code, r²SCAN DFPT Γ-point phonons, permittivity and Born charges with their ground state (4 atoms, 256 k-points, further k-points of its own for the field's response): 2.1 min on 4 vCPUs (Intel Xeon 6975P-C).", "pydefect, finite-size charge corrections, 13 runs: 2 to 3 s each on 4 vCPUs, summing to 31 s.", "Its runs, timed or not, include those on the perfect crystal, and any on an element, but not those behind its hull of competing phases."]}}